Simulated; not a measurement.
{"title": "Selective deposition: HfCl₄ [hafnium tetrachloride] on a layer of the inhibitor phenol on amorphous Si₃N₄ with 4.3 NH₂ and 4.3 NH per nm²", "layer": {"each_molecule_binds_by": "phenol → C₆H₅O* + H*", "molecules_in_the_full_cell": 2, "molecules_per_nm2": 1.7, "note": "The layer is taken as given here, whether or not it would form and last at a process's temperature."}, "notation": "A star marks what is bound to the surface, and an inhibitor's group is written as its formula in square brackets.", "series": [{"series": "Selective deposition: HfCl₄ [hafnium tetrachloride] on a layer of phenol on each surface", "what_changes": "the surface"}, {"series": "Selective deposition: each precursor on a layer of phenol on amorphous Si₃N₄ with 4.3 NH₂ and 4.3 NH per nm²", "what_changes": "the precursor"}, {"series": "Selective deposition: HfCl₄ [hafnium tetrachloride] on a layer of each inhibitor on amorphous Si₃N₄ with 4.3 NH₂ and 4.3 NH per nm²", "what_changes": "the inhibitor"}], "method": {"slab": "The slab was cut from a glass that learned NEP potentials quenched from the melt, and that r²SCAN+rVV10 relaxed to zero stress. Its lower part is held, and the cut bonds there are capped with H. The learned PET-MAD-S 1.6 annealed both the glass and the slab's top, and r²SCAN+rVV10 then chose among several forms. Learned potentials proposed the layer's packing. For this record DFT relaxed all but the 39 held atoms of the slab's 131 (Si₃₁C₁₂H₄₀N₄₆O₂), in a periodic cell of 10.73 by 10.87 Å at 87° (1.16 nm²) that is 27.5 Å high. Those atoms and that height are the full layer's.", "dft": "Plane-wave PAW DFT, with a cutoff of 540 eV (around which the plane waves fade out), the Γ point alone, Gaussian smearing of 0.01 eV and a dipole correction. Each gas is one molecule in a box, at the same cutoff. Structures were converged on r²SCAN+rVV10's own forces, to 0.05 eV/Å, or at worst 0.1, unless a doubt says otherwise, by our optimiser, in which a learned potential only chooses the next point. Each energy is then a single point with a search for lower electronic states, magnetic ones included. The values in HSE06-D3(BJ), optB88-vdW, rev-vdW-DF2 and ωB97M-V are such single points on r²SCAN+rVV10's structures, and not those methods' own minima or saddles.", "search": "The structures were proposed by the potential PET-MAD (PET-MAD-S 1.6, learned from r²SCAN without spin), with D3(BJ) added. For binding, the whole precursor was dropped on the layer from up to 32 starts, and the lowest were briefly annealed with the layer. A reaction's own start counts as bound too, unless the potential's way in to it has a hump that would hinder it. A lower start behind such a hump is noted, or listed as a reaction if it binds by over 1.8 eV. Each search's energies count from the lowest, in DFT, of a few forms of the layer alone, among them any lower one that it had itself made. These reactions were searched, unless a note says otherwise: the sort that is fastest on the clean face and up to two others, at the roomiest places that the layer leaves, and the likeliest of a few sorts of attack on the inhibitor. For each, the precursor was lowered into the layer from up to 32 starts, held with its bonds half made, and annealed. The lowest structures were climbed to saddles, or scanned along those bonds. Where the top was low, the precursor was also drawn back out by stages, to look for a higher point on its way in. DFT then converged the best path's top and its products, but didn't follow the path between them. A saddle has a negative curvature in DFT along the reacting bonds, and may have soft unstable motions besides. Where none was reached, the top is a structure that springs held, without the springs' energy, which can lie above or below the true saddle. Where the way in has a top too, the values are for the one whose free energy at 500 K is estimated to be higher, and each rate takes whichever is higher by its own method and temperature. A second learned potential also annealed some of the best structures, and its structure is used where DFT found that clearly lower. A lower pose or path, or another reaction altogether, may exist.", "states": "All of these are r²SCAN+rVV10's, unless a key names another method. An atom's number is its place in the cell, and a bonded neighbour is any atom within about 1.3 times the sum of the covalent radii, which at a saddle can be a mere contact. Energies count from the surface before the step, with any arriving gas far away. A slab's gap and edges are those of the whole thin slab at its k-points, surface states and underside included, so they aren't the material's own. The dipole is the whole cell's, and is positive where its positive end is on top. The room above a site is the mean distance to the inhibitors' nearest heavy atom from points 1.5, 3 and 4.5 Å above it, each counted up to 6 Å. Positions are those of the precursor and the atoms that hold it, with the vacuum along +z.", "rates": "Rates are by transition-state theory, from each named method's energies on r²SCAN+rVV10's structures, with a value for each temperature. The spread is the range of the methods' logarithms. rev-vdW-DF2 and optB88-vdW are close kin, so their agreement shows little. Gases are ideal, with their translation, rigid rotation, symmetry number and spin. Vibrations from the clean face are r²SCAN+rVV10's harmonic ones for the same sort of state without the inhibitor, so they leave out any entropy that crowding takes. Estimated vibrations come from a rule of ours, which turns a gas's rigid motions into soft vibrations and is fitted to calculated ones, so their prefactors are only typical ones. On 919 calculated states, most of them outside that fit, it misses the free energy's thermal part by 12% on average (about 13-fold in a rate at 280 °C), and by far more with bulky ligands, so it's shifted to match a like calculated state where there is one. Every site is taken to cover 0.2 nm², to match the calculated one, to ignore its neighbours and to trap each molecule that strikes it while it's empty. Desorption follows from that by detailed balance. “At once” marks a constant over kT/h, about 10¹³ s⁻¹, where this theory fails and no spread is given. A reaction's rate is how fast an unreacted site is converted for good, if that were its only reaction. A product can fall back until its by-product leaves, or until a further step uses it up, which is assumed to take a second. Only the time that a site spends unreacted is counted, so a rate can exceed that step's. The rate includes the wait for a molecule, so it can't exceed the collisions, and methods that all reach that limit may still differ on the barrier. Tunnelling, other conformers and a weakly bound molecule's free gliding are left out, so the spread isn't the whole error. These are single steps on an ideal face, and not rates of growth."}, "known_errors": ["This method's transition states missed our check against measurements: r²SCAN+rVV10 put 18 of 19, mostly of small molecules on silicon and metals, lower against the gas than experiments do, and was off by 0.38 eV on average (76% of their mean size, or 3.7 decades in a rate at 250 °C), and rev-vdW-DF2 by 0.30 eV (59%). A second check judged r²SCAN+rVV10's mean errors by pass marks that we fixed beforehand. Its measurements are mostly of small molecules, and its desorptions mostly of weakly bound ones, near 200 K. The 55 free-energy barriers to desorption from metals were 22% off, mostly too high, which passes, but is no better than guessing one value for all (rev-vdW-DF2 was 30% off, mostly too low, and misses). Without Au and Ag r²SCAN+rVV10's error is 32%, which would miss. The 31 on bare oxides and graphite were 18% off, which passes (rev-vdW-DF2 was 29% off, and misses). The 20 prefactors of desorption were 1.5 decades off, mostly too high, which only just passes, but is no better than guessing one value for all. The 16 free-energy barriers to a first reaction on metals were 26% off, mostly too low, which misses (rev-vdW-DF2 was 26% off, mostly too low, and misses). The 14 free-energy barriers to a layer's decomposition on metals were 51% off, mostly too high, which misses, and is no better than guessing one value for all (rev-vdW-DF2 was 50% off, and misses). The worst was four times too high, in a perfect layer that left its fragments no free site, and 3 more layers gave no value. The 10 chances that a precursor reacts at a collision were 4.2 decades off, too high in 8, which misses, and is no better than guessing one value for all (rev-vdW-DF2 was 4.0 decades off, too high in 8, and misses). About half of those references are our estimates from the dose that saturates a face, whereas the calculation is for its best site. The 12 chances that H₂ or CH₄ reacts at a collision with a metal were 1.6 decades off, too high in 12, which passes (rev-vdW-DF2 was 1.0 decades off, too high in 10, and passes). The 43 full layers' densities were 27% off, which misses. On metals the outcome was right for 42 of 43 molecules that react on heating, and 18 of 27 that leave whole, which misses. Another 5 of its slowest cases hadn't ended. No rate was checked for a precursor of Mo, Ru or Hf, on a native oxide, or for any precursor on a layer.", "The layer is one packing in a small periodic cell, on an ideal slab, and a missing molecule repeats in every cell. A real layer has a range of gaps, and boundaries and dirt, and can spread aside to make room. A co-reactant can also change it, as by hydrolysing a silane's remaining ligands. So these numbers don't say whether a real film grows. No barrier in a layer has been checked against a measurement.", "Forty cases on layers were searched again, from another seed and with twice the effort. In r²SCAN+rVV10, 76 bound states moved by 0.06 eV on average (5% of the binding), and three were lower by 0.2 to 0.9 eV. 126 reactions' tops moved by 0.15 eV (13% of their mean distance from the gas's level): 12 were lower by 0.2 to 1.3 eV, and 14 higher by 0.2 to 1.0. So the fastest rate at 250 °C moved over a hundredfold on 17 of 75 faces. Both searches share their potentials and their rules for sites, and can miss the same path.", "Outside the rates, energies are electronic ones, extrapolated to no smearing, with no zero-point, thermal or entropy terms and no spin–orbit coupling. They hold for this slab and coverage, and the slab's size wasn't varied for this case.", "These are calculated steps on ideal slabs, and no forecast of whether or where a film grows, even where the methods agree. A rule that we built on such steps called 22 of 50 published cases of selective deposition rightly (44%), where always saying “no selectivity” gets 25.", "The Si₃N₄ slab isn't in its lowest form. The values here count from the slab as it was prepared, unless they say otherwise."], "doubts": ["This is one patch of 1.2 nm² of one glass, whose sites differ from each other and from other patches'. Its top has tetrahedra that share an edge, which may be unusually reactive."], "on_the_full_layer": {"the_layer_alone": {"room_above_the_roomiest_site_Å": 4.4, "gap_eV": {"r²SCAN+rVV10": 3.66, "HSE06-D3(BJ)": 4.64}, "band_edges_from_the_vacuum_eV": {"r²SCAN+rVV10": {"highest_filled": -4.85, "lowest_empty": -1.19}, "HSE06-D3(BJ)": {"highest_filled": -5.48, "lowest_empty": -0.84}}, "dipole_e_Å": 0.3}, "binding": {"value": {"quantity": "adsorption energy of the whole precursor, which is negative where it binds", "eV": {"r²SCAN+rVV10": -1.96, "HSE06-D3(BJ)": -2.23, "optB88-vdW": -1.95, "rev-vdW-DF2": -1.7, "ωB97M-V": -2.1}, "agreement": "The slab's 5 methods with dispersion agree on the sign, and span 0.53 eV, or 27% of r²SCAN+rVV10's value."}, "held_by": "bonding of its Hf to the face's N and hydrogen bonding of its Cl to the face's H", "shortest_distances_Å": {"its Cl to the face's H": 2.18, "its Hf to the face's N": 2.34}, "height_of_its_Hf_above_the_undisturbed_layer's_highest_heavy_atom_Å": -2.1, "bader_charge_of_the_bound_molecule_e": -0.14}, "reactions": [{"sort": "exchange of its Cl with the face's N–H", "equation": "N–H* + HfCl₄ → N–HfCl₃* + HCl", "outcome": "DFT converged a saddle, which in the learned potential leads from the whole precursor to the products. On the way in between the inhibitors, the potential found no hump that lay above both its own top of the reaction and a level 1.1 eV under the gas.", "values": [{"quantity": "energy of the saddle, from the layer and the gas apart", "eV": {"r²SCAN+rVV10": -1.31, "HSE06-D3(BJ)": -1.62, "optB88-vdW": -1.36, "rev-vdW-DF2": -1.1, "ωB97M-V": -1.54}, "agreement": "The slab's 5 methods with dispersion agree on the sign, and span 0.52 eV, or 40% of r²SCAN+rVV10's value."}, {"quantity": "barrier, from the bound precursor to the saddle", "eV": {"r²SCAN+rVV10": 0.65, "HSE06-D3(BJ)": 0.61, "optB88-vdW": 0.59, "rev-vdW-DF2": 0.6, "ωB97M-V": 0.56}, "agreement": "The slab's 5 methods with dispersion span 0.09 eV, or 14% of r²SCAN+rVV10's value."}, {"quantity": "that top less the same reaction's on the clean face, each from its own reactants apart, in its own cell and at its own best site, which needn't be the same one", "eV": {"r²SCAN+rVV10": -0.03, "HSE06-D3(BJ)": -0.12, "optB88-vdW": -0.13, "rev-vdW-DF2": -0.03, "ωB97M-V": -0.21}, "agreement": "The slab's 5 methods with dispersion agree on the sign, and span 0.18 eV."}, {"quantity": "reaction energy with all the products on the surface, from the layer and the gas apart", "eV": {"r²SCAN+rVV10": -2.01, "HSE06-D3(BJ)": -2.34, "optB88-vdW": -2.02, "rev-vdW-DF2": -1.79, "ωB97M-V": -2.16}, "agreement": "The slab's 5 methods with dispersion agree on the sign, and span 0.55 eV, or 27% of r²SCAN+rVV10's value."}, {"quantity": "reaction energy with its last product in the gas, from the layer and the gas apart", "eV": {"r²SCAN+rVV10": -0.93, "HSE06-D3(BJ)": -1.22, "optB88-vdW": -0.92, "rev-vdW-DF2": -0.74, "ωB97M-V": -1.17}, "agreement": "The slab's 5 methods with dispersion agree on the sign, and span 0.48 eV, or 52% of r²SCAN+rVV10's value."}], "states": [{"state": "the reaction's top", "energy_eV": -1.31, "lengths_Å": {"Hf132–N103": 2.09, "N103–H105": 2.46, "Hf132–Cl133": 4.42, "H105–Cl133": 1.3, "H105–N72": 2.58}, "height_of_its_Hf_above_the_undisturbed_layer's_highest_heavy_atom_Å": -2.6, "bonded_neighbours_Å": {"N72": "H90 1.02, Si69 1.72, Si59 1.73", "N103": "H104 1.02, Si71 1.71, Hf132 2.09", "H105": "Cl133 1.30", "Hf132": "N103 2.09, N91 2.37, N97 2.41, Cl134 2.37, Cl136 2.37, Cl135 2.49", "Cl133": "H105 1.30"}, "bader_charges_e": {"N72": -2.0, "N103": -1.78, "H105": 0.34, "Hf132": 2.52, "Cl133": -0.35}, "gap_eV": {"r²SCAN+rVV10": 3.58, "HSE06-D3(BJ)": 4.62}, "dipole_e_Å": -0.48}, {"state": "the products on the surface", "energy_eV": -2.01, "lengths_Å": {"Hf132–N103": 2.06, "N103–H105": 3.47, "Hf132–Cl133": 4.28, "H105–Cl133": 1.97, "H105–N72": 1.07}, "height_of_its_Hf_above_the_undisturbed_layer's_highest_heavy_atom_Å": -2.6, "bonded_neighbours_Å": {"N72": "H90 1.03, H105 1.07, Si59 1.82, Si69 1.83", "N103": "H104 1.03, Si71 1.69, Hf132 2.06", "H105": "N72 1.07", "Hf132": "N103 2.06, N97 2.40, N91 2.43, Cl134 2.36, Cl136 2.37, Cl135 2.51", "Cl133": "none"}, "bader_charges_e": {"N72": -1.77, "N103": -1.8, "H105": 0.49, "Hf132": 2.51, "Cl133": -0.75}, "gap_eV": {"r²SCAN+rVV10": 3.82, "HSE06-D3(BJ)": 4.63}, "dipole_e_Å": -0.85}, {"state": "the surface without what leaves", "energy_eV": -0.93, "lengths_Å": {"Hf132–N103": 2.06}, "height_of_its_Hf_above_the_undisturbed_layer's_highest_heavy_atom_Å": -2.6, "bonded_neighbours_Å": {"N72": "H90 1.01, Si69 1.71, Si59 1.73", "N103": "H104 1.02, Si71 1.70, Hf132 2.06", "Hf132": "N103 2.06, N91 2.38, N97 2.42, Cl136 2.37, Cl134 2.39, Cl135 2.49"}, "bader_charges_e": {"N72": -2.0, "N103": -1.78, "Hf132": 2.52}, "gap_eV": {"r²SCAN+rVV10": 3.61, "HSE06-D3(BJ)": 4.65}, "dipole_e_Å": -0.45}], "positions_Å": {"the reaction's top": "Si59 -0.04 8.63 12.27; Si69 2.42 8.90 13.62; Si71 1.80 12.12 13.31; N72 0.71 8.77 13.81; H90 0.40 8.17 14.57; N91 -1.01 13.92 13.94; N97 1.98 15.57 14.05; N103 1.31 12.61 14.88; H104 1.90 12.16 15.58; H105 -0.21 10.71 15.26; Hf132 0.58 14.41 15.64; Cl133 -1.33 10.42 15.85; Cl134 -1.05 13.64 17.18; Cl135 -0.46 16.67 15.58; Cl136 2.36 14.88 17.14"}}, {"sort": "an attack at the O that anchors the inhibitor, with a ligand going to the face's Si", "equation": "[C₆H₅O]* + HfCl₄ → Cl* + [C₆H₅O]HfCl₃", "outcome": "DFT converged a saddle, which in the learned potential leads from the whole precursor to the products. On the way in between the inhibitors, the potential found no hump that lay above both its own top of the reaction and a level 1.1 eV under the gas.", "values": [{"quantity": "energy of the saddle, from the layer and the gas apart", "eV": {"r²SCAN+rVV10": 0.13, "HSE06-D3(BJ)": -0.12, "optB88-vdW": 0.06, "rev-vdW-DF2": 0.24, "ωB97M-V": -0.02}, "agreement": "The slab's 5 methods with dispersion disagree on the sign, and span 0.36 eV, or 277% of r²SCAN+rVV10's value."}, {"quantity": "barrier, from the bound precursor to the saddle", "eV": {"r²SCAN+rVV10": 2.1, "HSE06-D3(BJ)": 2.11, "optB88-vdW": 2.01, "rev-vdW-DF2": 1.94, "ωB97M-V": 2.08}, "agreement": "The slab's 5 methods with dispersion span 0.17 eV, or 8% of r²SCAN+rVV10's value."}, {"quantity": "reaction energy with all the products on the surface, from the layer and the gas apart", "eV": {"r²SCAN+rVV10": -0.69, "HSE06-D3(BJ)": -0.92, "optB88-vdW": -0.77, "rev-vdW-DF2": -0.57, "ωB97M-V": -0.76}, "agreement": "The slab's 5 methods with dispersion agree on the sign, and span 0.35 eV, or 51% of r²SCAN+rVV10's value."}, {"quantity": "reaction energy with its last product in the gas, from the layer and the gas apart", "eV": {"r²SCAN+rVV10": 0.44, "HSE06-D3(BJ)": 0.43, "optB88-vdW": 0.48, "rev-vdW-DF2": 0.33, "ωB97M-V": 0.51}, "agreement": "The slab's 5 methods with dispersion agree on the sign, and span 0.18 eV, or 41% of r²SCAN+rVV10's value."}], "states": [{"state": "the reaction's top", "energy_eV": 0.13, "lengths_Å": {"Hf132–O119": 2.18, "Cl133–Si69": 2.29, "Hf132–Cl133": 2.66, "O119–Si69": 2.16}, "height_of_its_Hf_above_the_undisturbed_layer's_highest_heavy_atom_Å": -2.3, "bonded_neighbours_Å": {"Si69": "N70 1.77, N72 1.80, N57 1.81, O119 2.16, Cl133 2.29", "O119": "C120 1.37, Si69 2.16, Hf132 2.18", "Hf132": "O119 2.18, N72 2.27, Cl136 2.36, Cl134 2.36, Cl135 2.41, Cl133 2.66", "Cl133": "Si69 2.29, Hf132 2.66"}, "bader_charges_e": {"Si69": 3.07, "O119": -1.3, "Hf132": 2.51, "Cl133": -0.71}, "gap_eV": {"r²SCAN+rVV10": 3.08, "HSE06-D3(BJ)": 4.07}, "dipole_e_Å": -0.27}, {"state": "the products on the surface", "energy_eV": -0.69, "lengths_Å": {"Hf132–O119": 1.94, "Cl133–Si69": 2.05, "Hf132–Cl133": 3.52, "O119–Si69": 3.67}, "height_of_its_Hf_above_the_undisturbed_layer's_highest_heavy_atom_Å": -2.3, "bonded_neighbours_Å": {"Si69": "N70 1.73, N57 1.78, N72 1.82, Cl133 2.05", "O119": "C120 1.35, Hf132 1.94", "Hf132": "O119 1.94, N72 2.30, Cl134 2.34, Cl136 2.36, Cl135 2.48", "Cl133": "Si69 2.05"}, "bader_charges_e": {"Si69": 3.13, "O119": -1.26, "Hf132": 2.51, "Cl133": -0.79}, "gap_eV": {"r²SCAN+rVV10": 3.62, "HSE06-D3(BJ)": 4.56}, "dipole_e_Å": -0.31}, {"state": "the surface without what leaves", "energy_eV": 0.44, "lengths_Å": {"Cl133–Si69": 2.07}, "bonded_neighbours_Å": {"Si69": "N72 1.73, N70 1.76, N57 1.79, Cl133 2.07", "Cl133": "Si69 2.07"}, "bader_charges_e": {"Si69": 3.14, "Cl133": -0.81}, "gap_eV": {"r²SCAN+rVV10": 3.86, "HSE06-D3(BJ)": 4.67}, "dipole_e_Å": 0.23}]}], "rates": {"celsius": [150, 250, 350], "gas_pressure_Pa": 10, "log10_collisions_with_a_site_per_second": [4.2, 4.1, 4.1], "the_whole_molecule": {"vibrations": "estimated", "entropy_of_adsorption_J_per_mol_K_at_250_C_and_1_bar": -209, "desorption": {"log10_prefactor_per_second_at_250_C": 18.8, "arrhenius_activation_energy_eV_at_250_C": {"r²SCAN+rVV10": 1.96, "rev-vdW-DF2": 1.7, "optB88-vdW": 1.95, "HSE06-D3(BJ)": 2.23, "ωB97M-V": 2.1}, "log10_rate_constant_per_second": {"r²SCAN+rVV10": [-4.6, -0.1, 2.9], "rev-vdW-DF2": [-1.4, 2.4, 5.1], "optB88-vdW": [-4.5, 0.0, 3.0], "HSE06-D3(BJ)": [-7.8, -2.7, 0.7], "ωB97M-V": [-6.2, -1.4, 1.8], "spread": [6.4, 5.1, 4.4]}}, "log10_share_of_sites_taken_if_it_did_not_react": {"r²SCAN+rVV10": [0.0, 0.0, 0.0], "rev-vdW-DF2": [0.0, 0.0, -1.0], "optB88-vdW": [0.0, 0.0, 0.0], "HSE06-D3(BJ)": [0.0, 0.0, 0.0], "ωB97M-V": [0.0, 0.0, 0.0], "spread": [0.0, 0.0, 1.0]}}, "reactions": [{"equation": "N–H* + HfCl₄ → N–HfCl₃* + HCl", "vibrations": "from the clean face and estimated", "over_its_transition_state_from_the_bound_molecule": {"log10_prefactor_per_second_at_250_C": 13.1, "arrhenius_activation_energy_eV_at_250_C": {"r²SCAN+rVV10": 0.64, "rev-vdW-DF2": 0.59, "optB88-vdW": 0.59, "HSE06-D3(BJ)": 0.6, "ωB97M-V": 0.55}, "log10_rate_constant_per_second": {"r²SCAN+rVV10": [5.5, 7.0, 7.9], "rev-vdW-DF2": [6.1, 7.4, 8.3], "optB88-vdW": [6.1, 7.5, 8.4], "HSE06-D3(BJ)": [5.9, 7.3, 8.2], "ωB97M-V": [6.6, 7.8, 8.7], "spread": [1.1, 0.8, 0.8]}}, "log10_reverse_rate_constant_per_second": {"r²SCAN+rVV10": [4.2, 5.7, 6.8], "rev-vdW-DF2": [4.3, 5.8, 6.9], "optB88-vdW": [4.7, 6.1, 7.1], "HSE06-D3(BJ)": [3.9, 5.5, 6.6], "ωB97M-V": [5.1, 6.5, 7.4], "spread": [1.2, 1.0, 0.8]}, "desorption_of_its_by_product": {"log10_prefactor_per_second_at_250_C": 15.8, "arrhenius_activation_energy_eV_at_250_C": {"r²SCAN+rVV10": 1.03, "rev-vdW-DF2": 0.99, "optB88-vdW": 1.04, "HSE06-D3(BJ)": 1.07, "ωB97M-V": 0.93}, "log10_rate_constant_per_second": {"r²SCAN+rVV10": [3.5, 5.9, 7.4], "rev-vdW-DF2": [4.0, 6.2, 7.8], "optB88-vdW": [3.4, 5.8, 7.4], "HSE06-D3(BJ)": [3.0, 5.5, 7.1], "ωB97M-V": [4.7, 6.8, 8.2], "spread": [1.7, 1.3, 1.1]}}, "log10_chance_that_a_colliding_molecule_reacts_before_it_leaves": {"r²SCAN+rVV10": [0.0, 0.0, 0.0], "rev-vdW-DF2": [0.0, 0.0, 0.0], "optB88-vdW": [0.0, 0.0, 0.0], "HSE06-D3(BJ)": [0.0, 0.0, 0.0], "ωB97M-V": [0.0, 0.0, 0.0], "spread": [0.0, 0.0, 0.0]}, "log10_rate_per_site_per_second_if_it_were_the_only_reaction": {"r²SCAN+rVV10": [4.1, 4.1, 4.1], "rev-vdW-DF2": [4.1, 4.1, 4.1], "optB88-vdW": [4.1, 4.1, 4.1], "HSE06-D3(BJ)": [4.1, 4.1, 4.1], "ωB97M-V": [4.1, 4.1, 4.1], "spread": [0.0, 0.0, 0.0]}}, {"equation": "[C₆H₅O]* + HfCl₄ → Cl* + [C₆H₅O]HfCl₃, where the inhibitor's group is in square brackets", "vibrations": "estimated", "over_its_transition_state_from_the_bound_molecule": {"log10_prefactor_per_second_at_250_C": 13.1, "log10_rate_constant_per_second": {"r²SCAN+rVV10": [-12.4, -7.5, -4.2], "rev-vdW-DF2": [-10.5, -6.0, -2.9], "optB88-vdW": [-11.4, -6.7, -3.5], "HSE06-D3(BJ)": [-12.6, -7.7, -4.3], "ωB97M-V": [-12.2, -7.4, -4.1], "spread": [2.1, 1.7, 1.4]}}, "log10_rate_per_site_per_second_if_it_were_the_only_reaction": {"r²SCAN+rVV10": [-12.4, -7.5, -4.2], "rev-vdW-DF2": [-10.5, -6.0, -3.9], "optB88-vdW": [-11.4, -6.7, -3.5], "HSE06-D3(BJ)": [-12.6, -7.7, -4.3], "ωB97M-V": [-12.3, -7.4, -4.1], "spread": [2.1, 1.7, 0.8]}}]}}, "on_the_layer_with_one_molecule_missing": {"the_layer_alone": {"room_above_the_roomiest_site_Å": 5.8, "gap_eV": {"r²SCAN+rVV10": 3.77, "HSE06-D3(BJ)": 4.59}, "band_edges_from_the_vacuum_eV": {"r²SCAN+rVV10": {"highest_filled": -4.79, "lowest_empty": -1.01}, "HSE06-D3(BJ)": {"highest_filled": -5.41, "lowest_empty": -0.82}}, "dipole_e_Å": 0.35}, "binding": {"value": {"quantity": "adsorption energy of the whole precursor, which is negative where it binds", "eV": {"r²SCAN+rVV10": -2.0, "HSE06-D3(BJ)": -2.24, "optB88-vdW": -2.0, "rev-vdW-DF2": -1.77, "ωB97M-V": -2.14}, "agreement": "The slab's 5 methods with dispersion agree on the sign, and span 0.47 eV, or 24% of r²SCAN+rVV10's value."}, "held_by": "bonding of its Hf to the face's N and hydrogen bonding of its Cl to the face's H", "shortest_distances_Å": {"its Cl to the face's H": 2.15, "its Hf to the face's N": 2.32}, "height_of_its_Hf_above_the_undisturbed_layer's_highest_heavy_atom_Å": -2.3, "bader_charge_of_the_bound_molecule_e": -0.15}, "reactions": [{"sort": "exchange of its Cl with the face's N–H", "equation": "N–H* + HfCl₄ → N–HfCl₃* + HCl", "outcome": "DFT converged a saddle, which in the learned potential leads from the whole precursor to the products. On the way in between the inhibitors, the potential found no hump that lay above both its own top of the reaction and a level 1.1 eV under the gas.", "values": [{"quantity": "energy of the saddle, from the layer and the gas apart", "eV": {"r²SCAN+rVV10": -1.65, "HSE06-D3(BJ)": -1.92, "optB88-vdW": -1.64, "rev-vdW-DF2": -1.42, "ωB97M-V": -1.83}, "agreement": "The slab's 5 methods with dispersion agree on the sign, and span 0.50 eV, or 30% of r²SCAN+rVV10's value."}, {"quantity": "barrier, from the bound precursor to the saddle", "eV": {"r²SCAN+rVV10": 0.35, "HSE06-D3(BJ)": 0.32, "optB88-vdW": 0.36, "rev-vdW-DF2": 0.35, "ωB97M-V": 0.32}, "agreement": "The slab's 5 methods with dispersion span 0.04 eV, or 11% of r²SCAN+rVV10's value."}, {"quantity": "that top less the same reaction's on the clean face, each from its own reactants apart, in its own cell and at its own best site, which needn't be the same one", "eV": {"r²SCAN+rVV10": -0.36, "HSE06-D3(BJ)": -0.42, "optB88-vdW": -0.41, "rev-vdW-DF2": -0.35, "ωB97M-V": -0.5}, "agreement": "The slab's 5 methods with dispersion agree on the sign, and span 0.15 eV, or 42% of r²SCAN+rVV10's value."}, {"quantity": "reaction energy with its last product in the gas, from the layer and the gas apart", "eV": {"r²SCAN+rVV10": -0.81, "HSE06-D3(BJ)": -1.04, "optB88-vdW": -0.8, "rev-vdW-DF2": -0.63, "ωB97M-V": -1.05}, "agreement": "The slab's 5 methods with dispersion agree on the sign, and span 0.42 eV, or 52% of r²SCAN+rVV10's value."}], "states": [{"state": "the reaction's top", "energy_eV": -1.65, "lengths_Å": {"Hf119–N97": 2.34, "N97–H99": 1.04, "Hf119–Cl121": 3.32, "H99–Cl121": 2.1}, "height_of_its_Hf_above_the_undisturbed_layer's_highest_heavy_atom_Å": -2.7, "bonded_neighbours_Å": {"N97": "H98 1.02, H99 1.04, Si63 1.79, Hf119 2.34", "H99": "N97 1.04", "Hf119": "N103 2.29, N97 2.34, N91 2.50, Cl122 2.32, Cl123 2.42, Cl120 2.42", "Cl121": "none"}, "bader_charges_e": {"N97": -1.63, "H99": 0.46, "Hf119": 2.52, "Cl121": -0.76}, "gap_eV": {"r²SCAN+rVV10": 3.32, "HSE06-D3(BJ)": 4.36}, "dipole_e_Å": -0.77}, {"state": "the surface without what leaves", "energy_eV": -0.81, "lengths_Å": {"Hf119–N97": 2.08}, "height_of_its_Hf_above_the_undisturbed_layer's_highest_heavy_atom_Å": -2.9, "bonded_neighbours_Å": {"N97": "H98 1.02, Si63 1.71, Hf119 2.08", "Hf119": "N97 2.08, N103 2.35, N91 2.38, Cl122 2.37, Cl120 2.40, Cl123 2.50"}, "bader_charges_e": {"N97": -1.77, "Hf119": 2.53}, "gap_eV": {"r²SCAN+rVV10": 3.69, "HSE06-D3(BJ)": 4.7}, "dipole_e_Å": -0.54}], "positions_Å": {"the reaction's top": "Si63 1.48 4.23 12.36; N91 -1.49 3.10 13.93; N97 1.35 4.82 14.04; H98 1.09 5.81 14.05; H99 2.28 4.71 14.51; N103 0.96 1.81 14.91; Hf119 0.11 3.78 15.73; Cl120 -1.27 5.76 15.61; Cl121 3.41 3.43 15.73; Cl122 0.99 4.52 17.74; Cl123 -1.45 2.32 16.85"}, "notes_on_the_results": {"doubts": ["In the learned potential its products didn't keep the equation's bonds while they lay together on the surface, so only their energy apart is given."]}}, {"sort": "an attack at the O that anchors the inhibitor, with a ligand going to the face's Si", "equation": "[C₆H₅O]* + HfCl₄ → Cl* + [C₆H₅O]HfCl₃", "outcome": "DFT converged a saddle. On the way in between the inhibitors, the potential found no hump that lay above both its own top of the reaction and a level 1.1 eV under the gas.", "doubts": ["Some of these results are doubtful; see the notes after them."], "values": [{"quantity": "energy of the saddle, from the layer and the gas apart", "eV": {"r²SCAN+rVV10": 0.25, "HSE06-D3(BJ)": 0.11, "optB88-vdW": 0.14, "rev-vdW-DF2": 0.4, "ωB97M-V": 0.08}, "agreement": "The slab's 5 methods with dispersion agree on the sign, and span 0.32 eV, or 128% of r²SCAN+rVV10's value."}, {"quantity": "barrier, from the bound precursor to the saddle", "eV": {"r²SCAN+rVV10": 2.25, "HSE06-D3(BJ)": 2.35, "optB88-vdW": 2.14, "rev-vdW-DF2": 2.17, "ωB97M-V": 2.22}, "agreement": "The slab's 5 methods with dispersion span 0.21 eV, or 9% of r²SCAN+rVV10's value."}, {"quantity": "reaction energy with all the products on the surface, from the layer and the gas apart", "eV": {"r²SCAN+rVV10": -0.93, "HSE06-D3(BJ)": -1.19, "optB88-vdW": -1.05, "rev-vdW-DF2": -0.8, "ωB97M-V": -1.03}, "agreement": "The slab's 5 methods with dispersion agree on the sign, and span 0.39 eV, or 42% of r²SCAN+rVV10's value."}, {"quantity": "reaction energy with its last product in the gas, from the layer and the gas apart", "eV": {"r²SCAN+rVV10": 0.32, "HSE06-D3(BJ)": 0.3, "optB88-vdW": 0.29, "rev-vdW-DF2": 0.22, "ωB97M-V": 0.33}, "agreement": "The slab's 5 methods with dispersion agree on the sign, and span 0.11 eV, or 34% of r²SCAN+rVV10's value."}], "states": [{"state": "the reaction's top", "energy_eV": 0.25, "lengths_Å": {"Hf119–O106": 2.01, "Cl120–Si62": 3.42, "Hf119–Cl120": 2.55, "O106–Si62": 5.48}, "height_of_its_Hf_above_the_undisturbed_layer's_highest_heavy_atom_Å": -2.1, "bonded_neighbours_Å": {"Si62": "N94 1.65, N68 1.66, N56 1.66", "O106": "C107 1.35, Hf119 2.01", "Hf119": "O106 2.01, Cl122 2.33, Cl121 2.43, Cl123 2.45, Cl120 2.55, N100 2.36", "Cl120": "Hf119 2.55"}, "bader_charges_e": {"Si62": 3.12, "O106": -1.28, "Hf119": 2.55, "Cl120": -0.73}, "gap_eV": {"r²SCAN+rVV10": 2.77, "HSE06-D3(BJ)": 3.44}, "dipole_e_Å": -1.26}, {"state": "the products on the surface", "energy_eV": -0.93, "lengths_Å": {"Hf119–O106": 1.94, "Cl120–Si62": 2.1, "Hf119–Cl120": 4.5, "O106–Si62": 5.55}, "height_of_its_Hf_above_the_undisturbed_layer's_highest_heavy_atom_Å": -2.2, "bonded_neighbours_Å": {"Si62": "N94 1.70, N56 1.71, N68 1.72, Cl120 2.10", "O106": "C107 1.35, Hf119 1.94", "Hf119": "O106 1.94, N100 2.29, Cl122 2.33, Cl123 2.35, Cl121 2.44", "Cl120": "Si62 2.10"}, "bader_charges_e": {"Si62": 3.18, "O106": -1.27, "Hf119": 2.51, "Cl120": -0.81}, "gap_eV": {"r²SCAN+rVV10": 3.75, "HSE06-D3(BJ)": 4.62}, "dipole_e_Å": -0.53}, {"state": "the surface without what leaves", "energy_eV": 0.32, "lengths_Å": {"Cl120–Si62": 2.12}, "bonded_neighbours_Å": {"Si62": "N56 1.70, N94 1.71, N68 1.71, Cl120 2.12", "Cl120": "Si62 2.12"}, "bader_charges_e": {"Si62": 3.18, "Cl120": -0.81}, "gap_eV": {"r²SCAN+rVV10": 3.99, "HSE06-D3(BJ)": 4.65}, "dipole_e_Å": 0.26}], "notes_on_the_results": {"doubts": ["Its saddle wasn't followed down to the reactants and the products."]}}], "rates": {"celsius": [150, 250, 350], "gas_pressure_Pa": 10, "log10_collisions_with_a_site_per_second": [4.2, 4.1, 4.1], "the_whole_molecule": {"vibrations": "estimated", "entropy_of_adsorption_J_per_mol_K_at_250_C_and_1_bar": -209, "desorption": {"log10_prefactor_per_second_at_250_C": 18.8, "arrhenius_activation_energy_eV_at_250_C": {"r²SCAN+rVV10": 2.0, "rev-vdW-DF2": 1.77, "optB88-vdW": 2.0, "HSE06-D3(BJ)": 2.24, "ωB97M-V": 2.15}, "log10_rate_constant_per_second": {"r²SCAN+rVV10": [-5.1, -0.5, 2.6], "rev-vdW-DF2": [-2.3, 1.8, 4.5], "optB88-vdW": [-5.0, -0.4, 2.6], "HSE06-D3(BJ)": [-7.9, -2.8, 0.6], "ωB97M-V": [-6.8, -1.9, 1.4], "spread": [5.6, 4.6, 3.9]}}, "log10_share_of_sites_taken_if_it_did_not_react": {"r²SCAN+rVV10": [0.0, 0.0, 0.0], "rev-vdW-DF2": [0.0, 0.0, -0.6], "optB88-vdW": [0.0, 0.0, 0.0], "HSE06-D3(BJ)": [0.0, 0.0, 0.0], "ωB97M-V": [0.0, 0.0, 0.0], "spread": [0.0, 0.0, 0.6]}}, "reactions": [{"equation": "N–H* + HfCl₄ → N–HfCl₃* + HCl", "vibrations": "from the clean face and estimated", "over_its_transition_state_from_the_bound_molecule": {"log10_prefactor_per_second_at_250_C": 13.1, "arrhenius_activation_energy_eV_at_250_C": {"r²SCAN+rVV10": 0.34, "rev-vdW-DF2": 0.34, "optB88-vdW": 0.35, "HSE06-D3(BJ)": 0.32, "ωB97M-V": 0.31}, "log10_rate_constant_per_second": {"r²SCAN+rVV10": [9.1, 9.8, 10.4], "rev-vdW-DF2": [9.0, 9.8, 10.3], "optB88-vdW": [9.0, 9.8, 10.3], "HSE06-D3(BJ)": [9.4, 10.1, 10.6], "ωB97M-V": [9.5, 10.2, 10.6], "spread": [0.5, 0.4, 0.3]}}, "log10_chance_that_a_colliding_molecule_reacts_before_it_leaves": {"r²SCAN+rVV10": [0.0, 0.0, 0.0], "rev-vdW-DF2": [0.0, 0.0, 0.0], "optB88-vdW": [0.0, 0.0, 0.0], "HSE06-D3(BJ)": [0.0, 0.0, 0.0], "ωB97M-V": [0.0, 0.0, 0.0], "spread": [0.0, 0.0, 0.0]}, "log10_rate_per_site_per_second_if_it_were_the_only_reaction": {"r²SCAN+rVV10": [2.9, 4.1, 4.1], "rev-vdW-DF2": [3.5, 4.1, 4.1], "optB88-vdW": [2.9, 4.1, 4.1], "HSE06-D3(BJ)": [2.9, 4.1, 4.1], "ωB97M-V": [3.8, 4.1, 4.1], "spread": [0.9, 0.0, 0.0]}}, {"equation": "[C₆H₅O]* + HfCl₄ → Cl* + [C₆H₅O]HfCl₃, where the inhibitor's group is in square brackets", "vibrations": "estimated", "over_its_transition_state_from_the_bound_molecule": {"log10_prefactor_per_second_at_250_C": 13.1, "log10_rate_constant_per_second": {"r²SCAN+rVV10": [-14.2, -9.0, -5.5], "rev-vdW-DF2": [-13.3, -8.2, -4.8], "optB88-vdW": [-12.9, -7.9, -4.6], "HSE06-D3(BJ)": [-15.4, -10.0, -6.3], "ωB97M-V": [-13.9, -8.8, -5.2], "spread": [2.5, 2.1, 1.7]}}, "log10_rate_per_site_per_second_if_it_were_the_only_reaction": {"r²SCAN+rVV10": [-14.2, -9.0, -5.5], "rev-vdW-DF2": [-13.3, -8.2, -5.4], "optB88-vdW": [-12.9, -7.9, -4.6], "HSE06-D3(BJ)": [-15.4, -10.0, -6.3], "ωB97M-V": [-13.9, -8.8, -5.2], "spread": [2.5, 2.1, 1.7]}}]}}, "run_times": ["annealing of the layer with the learned potential PET-MAD and D3(BJ), 2 runs (118 to 131 atoms): 426 to 702 s each on 16 vCPUs (AMD EPYC, Intel Xeon).", "search for the precursor's poses on the layer with the learned potential PET-MAD and D3(BJ), 2 runs (123 to 136 atoms): 872 to 893 s each on 16 vCPUs (AMD EPYC).", "search for the precursor's reaction in the layer with the learned potential PET-MAD and D3(BJ), 4 runs (123 to 136 atoms): 2,482 to 3,271 s each on 16 vCPUs (AMD EPYC, Intel Xeon).", "r²SCAN+rVV10 relaxation of a molecule in the DFT code, with the learned potential PET-MAD choosing the steps, 3 runs (2 to 16 atoms): 15 to 79 s each on 8 vCPUs (AMD EPYC, Intel Xeon).", "r²SCAN+rVV10 single point of a molecule in the DFT code, with a search for lower electronic states, 3 runs (2 to 16 atoms): 16 to 158 s each on 8 vCPUs (AMD EPYC, Intel Xeon).", "r²SCAN+rVV10 relaxation, with the learned potential PET-MAD choosing the steps, 20 runs (107 to 136 atoms): 21 to 151 s each on 16 vCPUs (AMD EPYC, Intel Xeon).", "anneals by molecular dynamics, and relaxations with a learned potential, and not DFT, 6 runs (123 to 136 atoms): 145 to 176 s each on one shared H100.", "r²SCAN+rVV10 single point, with a search for lower electronic states, 15 runs (107 to 136 atoms): 45 to 458 s each on 16 vCPUs (AMD EPYC, Intel Xeon).", "r²SCAN+rVV10 search for a saddle in the DFT code, with the learned potential PET-MAD choosing the steps, 5 runs (123 to 136 atoms): 66 to 925 s each on 16 vCPUs (Intel Xeon).", "r²SCAN+rVV10 relaxation of a molecule in the DFT code, with the learned potential PET-MAD choosing the steps (16 atoms): 128 s on 16 vCPUs (Intel Xeon).", "r²SCAN+rVV10 single point of a molecule in the DFT code, with a search for lower electronic states (16 atoms): 182 s on 16 vCPUs (Intel Xeon).", "rev-vdW-DF2 single point, with a search for lower electronic states, 2 runs (118 to 131 atoms): 46 to 93 s each on 16 vCPUs (Intel Xeon).", "optB88-vdW single point, with a search for lower electronic states, 2 runs (118 to 131 atoms): 51 to 85 s each on 16 vCPUs (Intel Xeon).", "HSE06-D3(BJ) single point, with a search for lower electronic states, 2 runs (118 to 131 atoms): 152 to 194 s each on 16 vCPUs (AMD EPYC).", "ωB97M-V single point, with a search for lower electronic states, 2 runs (118 to 131 atoms): 604 to 1,393 s each on 16 vCPUs (Intel Xeon).", "rev-vdW-DF2 single point of a molecule in the DFT code, with a search for lower electronic states, 3 runs (2 to 16 atoms): 15 to 95 s each on 8 vCPUs (AMD EPYC, Intel Xeon).", "optB88-vdW single point of a molecule in the DFT code, with a search for lower electronic states, 3 runs (2 to 16 atoms): 11 to 101 s each on 8 vCPUs (AMD EPYC, Intel Xeon).", "HSE06-D3(BJ) single point of a molecule in the DFT code, with a search for lower electronic states, 2 runs (2 to 5 atoms): 14 to 31 s each on 8 vCPUs (AMD EPYC).", "ωB97M-V single point of a molecule in the DFT code, with a search for lower electronic states, 2 runs (2 to 5 atoms): 35 to 54 s each on 8 vCPUs (AMD EPYC).", "rev-vdW-DF2 single point of a molecule in the DFT code, with a search for lower electronic states (16 atoms): 251 s on 16 vCPUs (Intel Xeon).", "optB88-vdW single point of a molecule in the DFT code, with a search for lower electronic states (16 atoms): 55 s on 16 vCPUs (Intel Xeon).", "HSE06-D3(BJ) single point of a molecule in the DFT code, with a search for lower electronic states, 2 runs (16 atoms): 68 to 118 s each on 16 vCPUs (Intel Xeon).", "ωB97M-V single point of a molecule in the DFT code, with a search for lower electronic states, 2 runs (16 atoms): 162 to 308 s each on 16 vCPUs (AMD EPYC, Intel Xeon).", "rev-vdW-DF2 single points on 7 structures in the DFT code, with a search for lower electronic states (136 atoms): 566 s on 16 vCPUs (Intel Xeon).", "optB88-vdW single points on 7 structures in the DFT code, with a search for lower electronic states (136 atoms): 809 s on 16 vCPUs (Intel Xeon).", "HSE06-D3(BJ) single points on 7 structures in the DFT code, with a search for lower electronic states (136 atoms): 3,309 s on 16 vCPUs (Intel Xeon).", "ωB97M-V single points on 7 structures in the DFT code, with a search for lower electronic states (136 atoms): 8,670 s on 16 vCPUs (Intel Xeon).", "rev-vdW-DF2 single points on 6 structures in the DFT code, with a search for lower electronic states (123 atoms): 321 s on 16 vCPUs (Intel Xeon).", "optB88-vdW single points on 6 structures in the DFT code, with a search for lower electronic states (123 atoms): 326 s on 16 vCPUs (Intel Xeon).", "HSE06-D3(BJ) single points on 6 structures in the DFT code, with a search for lower electronic states (123 atoms): 1,000 s on 16 vCPUs (AMD EPYC).", "ωB97M-V single points on 6 structures in the DFT code, with a search for lower electronic states (123 atoms): 6,968 s on 16 vCPUs (Intel Xeon)."]}